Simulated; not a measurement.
{"material": "amorphous B₀.₉Ti₀.₁O₁.₅₅ on GaAs", "family": "amorphous insulators on silicon, germanium and other cubic channels", "design": {"channel": "GaAs", "host": "B", "guest": "Ti", "share": 0.1, "nitrogen": 0}, "what": "one cell of amorphous B₀.₉Ti₀.₁O₁.₅₅", "formula": "Ti5B46O79", "method": "Quenched from the melt with the learned potential PET-MAD, which also gave the vibrations, and relaxed with its cell in r²SCAN (our DFT code). The gap with vibrations is from one snapshot, so its difference from the gap at rest is noisy. A gap is at Γ. It passes over one filled level for every 20 anions, and up to as many empty ones that are spread over fewer than ten atoms. The optical permittivity is from r²SCAN in VASP.", "check_against_measurements": {"summary": "This method failed its check, against internal photoemission from one group on 12 channels and photoemission from seven groups on silicon. Between channels, a change in the insulator's conduction edge over the channel's valence edge was 0.68 eV off (root mean square), where 0.5 was allowed and predicting no change gives 0.70. A change of insulator was 0.69 eV off for electrons, against 0.64, and 0.87 for holes, against 0.92. Without silica, both were about twice as far off as predicting no change. Against internal photoemission, the conduction edges of insulators other than silica lay 0.5 eV too low on silicon, on average, and 0.5 eV too high on germanium. Barriers for holes were 0.7 eV too high on average, and Al₂O₃'s and HfO₂'s on silicon 0.9 to 2.3 eV too high. Nine of the alloy channels weren't compared, SiGe among them. The channel's gap, which the barrier for electrons subtracts, is unchecked, as are the density, the permittivity and the bonds.", "properties": {}}, "caveats": ["By our own rule, a cell is partly crystallised if its cations' strongest Bragg peak is over half a perfect crystal's. Glassy ones have 0.15 to 0.4 of it, and some lie between.", "The hybrid's gaps of these glasses can miss those of real films by about 2 eV either way. Silica's is 9.9 eV against a measured 8.9 (Afanas'ev and Stesmans, 2000)."], "quench_ps": 13.8, "partly_crystallised": false, "density_g_cm3": 1.598, "optical_permittivity_zz": 2.041, "gap_ev": {"r2scan": 4.055, "hse06": 5.382, "dielectric_dependent_pbe0": 8.755, "dielectric_dependent_pbe0_with_vibrations": 8.534}, "cations": {"B": {"anions_around": 3.0, "median_bond_angstrom": 1.367}, "Ti": {"anions_around": 4.8, "median_bond_angstrom": 1.825}}, "largest_force_left_ev_angstrom": 0.122, "structure_from_learned_potential": {"lattice_angstrom": [[12.59, 0.0, 0.0], [0.0, 12.59, 0.0], [0.0, 0.0, 12.59]], "sites_fractional": [["O", 0.1925, 0.6371, 0.8329], ["B", 0.9192, 0.1527, 0.0531], ["B", 0.5798, 0.8858, 0.5778], ["O", 0.2071, 0.7667, 0.9705], ["O", 0.6726, 0.4605, 0.1492], ["O", 0.1277, 0.0137, 0.2009], ["O", 0.7907, 0.4949, 0.3275], ["O", 0.4571, 0.5425, 0.1829], ["B", 0.6005, 0.9377, 0.9045], ["O", 0.2169, 0.3915, 0.9908], ["B", 0.9934, 0.2402, 0.8924], ["O", 0.0976, 0.6903, 0.5024], ["O", 0.6405, 0.8903, 0.6661], ["B", 0.0414, 0.9733, 0.6151], ["O", 0.5071, 0.9646, 0.5601], ["O", 0.8293, 0.7996, 0.0268], ["O", 0.1403, 0.2394, 0.0788], ["O", 0.4827, 0.8262, 0.283], ["B", 0.0681, 0.1647, 0.6297], ["O", 0.9841, 0.8208, 0.8497], ["O", 0.061, 0.8995, 0.5395], ["O", 0.237, 0.2666, 0.2381], ["Ti", 0.6708, 0.4072, 0.3122], ["O", 0.9427, 0.1662, 0.9467], ["O", 0.3923, 0.0764, 0.4709], ["B", 0.0766, 0.911, 0.4333], ["O", 0.632, 0.0061, 0.8188], ["O", 0.5462, 0.8418, 0.869], ["B", 0.1548, 0.6762, 0.7392], ["B", 0.0902, 0.7175, 0.3977], ["B", 0.9482, 0.288, 0.2054], ["B", 0.0177, 0.5818, 0.2699], ["O", 0.6825, 0.3527, 0.4467], ["O", 0.6751, 0.7291, 0.9497], ["B", 0.5113, 0.4093, 0.6918], ["O", 0.6926, 0.9159, 0.9717], ["B", 0.8825, 0.4483, 0.304], ["B", 0.6139, 0.4858, 0.0752], ["O", 0.4414, 0.1793, 0.3186], ["B", 0.5342, 0.0422, 0.0639], ["O", 0.9579, 0.0626, 0.26], ["O", 0.2819, 0.2117, 0.4131], ["B", 0.4638, 0.5293, 0.2926], ["B", 0.3911, 0.6542, 0.4218], ["B", 0.2381, 0.4375, 0.4749], ["O", 0.0273, 0.0777, 0.5857], ["O", 0.7846, 0.3679, 0.778], ["Ti", 0.5878, 0.154, 0.2978], ["O", 0.6383, 0.6368, 0.5714], ["B", 0.6696, 0.2554, 0.4923], ["O", 0.4121, 0.3677, 0.7042], ["O", 0.3215, 0.7368, 0.4054], ["O", 0.4667, 0.6562, 0.4978], ["B", 0.6245, 0.542, 0.62], ["O", 0.0421, 0.2693, 0.6053], ["B", 0.0447, 0.8455, 0.764], ["B", 0.7291, 0.9661, 0.2586], ["B", 0.4756, 0.0088, 0.4678], ["B", 0.2037, 0.6642, 0.937], ["B", 0.5044, 0.5981, 0.9593], ["O", 0.5495, 0.4836, 0.3344], ["B", 0.5826, 0.7457, 0.8923], ["O", 0.0295, 0.9432, 0.7181], ["O", 0.2359, 0.8821, 0.116], ["O", 0.7105, 0.4952, 0.6676], ["O", 0.2147, 0.5814, 0.0076], ["O", 0.5394, 0.0836, 0.1533], ["O", 0.2258, 0.388, 0.3794], ["O", 0.339, 0.6933, 0.1771], ["B", 0.6531, 0.9879, 0.7172], ["B", 0.374, 0.1541, 0.3965], ["O", 0.9146, 0.2411, 0.1139], ["O", 0.1377, 0.1631, 0.7173], ["O", 0.0895, 0.6483, 0.3147], ["O", 0.951, 0.2905, 0.8049], ["B", 0.4049, 0.6229, 0.1303], ["O", 0.983, 0.6058, 0.168], ["O", 0.4272, 0.6352, 0.024], ["O", 0.8252, 0.9369, 0.2149], ["O", 0.8123, 0.1829, 0.7362], ["O", 0.6351, 0.2792, 0.2526], ["O", 0.0604, 0.8328, 0.0698], ["O", 0.3833, 0.5689, 0.3543], ["O", 0.6567, 0.8854, 0.275], ["O", 0.7141, 0.2462, 0.5931], ["B", 0.5624, 0.6982, 0.525], ["O", 0.171, 0.5196, 0.4918], ["B", 0.1439, 0.2637, 0.187], ["O", 0.2759, 0.9295, 0.2877], ["B", 0.0573, 0.0279, 0.2831], ["B", 0.7303, 0.8177, 0.9838], ["O", 0.0989, 0.2765, 0.9013], ["O", 0.083, 0.8226, 0.3701], ["B", 0.1556, 0.3019, 0.9948], ["O", 0.5278, 0.6512, 0.8691], ["O", 0.1595, 0.6039, 0.658], ["O", 0.5225, 0.0, 0.9731], ["O", 0.5648, 0.508, 0.9876], ["O", 0.619, 0.1753, 0.4436], ["Ti", 0.9594, 0.7744, 0.9829], ["B", 0.8899, 0.0182, 0.1868], ["B", 0.7339, 0.1637, 0.6599], ["O", 0.6899, 0.0675, 0.6511], ["B", 0.2117, 0.9453, 0.2032], ["O", 0.3169, 0.4081, 0.5449], ["B", 0.6953, 0.4073, 0.7282], ["B", 0.5576, 0.8989, 0.314], ["B", 0.1668, 0.8262, 0.0529], ["O", 0.0514, 0.2824, 0.2397], ["O", 0.5834, 0.8028, 0.507], ["O", 0.1181, 0.7767, 0.7236], ["B", 0.8419, 0.2791, 0.7698], ["B", 0.1668, 0.4852, 0.0156], ["O", 0.7097, 0.0689, 0.2775], ["O", 0.0658, 0.4772, 0.0561], ["B", 0.143, 0.6051, 0.5506], ["O", 0.5957, 0.3667, 0.7472], ["Ti", 0.1084, 0.3024, 0.7309], ["O", 0.9791, 0.4966, 0.3219], ["Ti", 0.3439, 0.7998, 0.2763], ["O", 0.9863, 0.6306, 0.9826], ["B", 0.0091, 0.572, 0.0699], ["B", 0.3199, 0.3861, 0.6502], ["O", 0.5285, 0.9872, 0.3724], ["O", 0.8917, 0.0542, 0.0839], ["O", 0.8767, 0.3476, 0.2595], ["B", 0.2499, 0.2887, 0.3455], ["O", 0.5261, 0.4953, 0.6277], ["O", 0.0821, 0.0078, 0.3865], ["O", 0.2264, 0.3747, 0.7071]]}, "structure_after_r2scan": {"lattice_angstrom": [[12.404, -0.418, -0.225], [-0.418, 13.625, 0.053], [-0.225, 0.053, 12.318]], "sites_fractional": [["O", 0.2198, 0.6257, 0.8279], ["B", 0.8888, 0.2406, 0.107], ["B", 0.557, 0.8695, 0.568], ["O", 0.2269, 0.7487, 0.9654], ["O", 0.589, 0.4334, 0.1082], ["O", 0.1556, 0.9744, 0.2036], ["O", 0.7437, 0.4787, 0.266], ["O", 0.4608, 0.5525, 0.1576], ["B", 0.611, 0.9528, 0.8742], ["O", 0.1918, 0.4051, 0.03], ["B", 0.9572, 0.2726, 0.9208], ["O", 0.1243, 0.6782, 0.4911], ["O", 0.6347, 0.908, 0.637], ["B", 0.0672, 0.9371, 0.6268], ["O", 0.4848, 0.9279, 0.5151], ["O", 0.8528, 0.842, 0.9976], ["O", 0.1049, 0.2667, 0.1198], ["O", 0.5243, 0.8266, 0.3044], ["B", 0.0777, 0.119, 0.6684], ["O", 0.0032, 0.763, 0.8412], ["O", 0.0749, 0.8771, 0.5404], ["O", 0.2152, 0.2454, 0.2782], ["Ti", 0.6305, 0.3822, 0.2565], ["O", 0.8845, 0.2556, 0.9945], ["O", 0.4204, 0.0794, 0.4609], ["B", 0.0813, 0.8886, 0.4309], ["O", 0.6294, 0.0195, 0.7844], ["O", 0.5537, 0.8596, 0.8438], ["B", 0.1834, 0.6596, 0.7292], ["B", 0.0955, 0.7096, 0.3899], ["B", 0.9463, 0.3446, 0.2648], ["B", 0.0016, 0.5931, 0.2566], ["O", 0.6568, 0.3358, 0.397], ["O", 0.6913, 0.766, 0.925], ["B", 0.4954, 0.4038, 0.7303], ["O", 0.712, 0.9406, 0.935], ["B", 0.8472, 0.4902, 0.2975], ["B", 0.5286, 0.5003, 0.0734], ["O", 0.458, 0.1806, 0.3057], ["B", 0.5197, 0.0517, 0.031], ["O", 0.0281, 0.0842, 0.2391], ["O", 0.3304, 0.2243, 0.4329], ["B", 0.45, 0.5074, 0.2703], ["B", 0.4167, 0.625, 0.4209], ["B", 0.2433, 0.4342, 0.4911], ["O", 0.0655, 0.0365, 0.6104], ["O", 0.7784, 0.3523, 0.7689], ["Ti", 0.5896, 0.1469, 0.2482], ["O", 0.6198, 0.6376, 0.6423], ["B", 0.6747, 0.2468, 0.4413], ["O", 0.395, 0.3591, 0.7414], ["O", 0.3596, 0.7082, 0.4206], ["O", 0.4963, 0.6083, 0.4959], ["B", 0.608, 0.5448, 0.6837], ["O", 0.0429, 0.2091, 0.631], ["B", 0.066, 0.8016, 0.761], ["B", 0.7451, 0.9946, 0.2441], ["B", 0.4826, 0.0036, 0.4424], ["B", 0.224, 0.654, 0.9336], ["B", 0.5024, 0.6348, 0.9507], ["O", 0.4927, 0.4247, 0.2922], ["B", 0.5911, 0.7736, 0.8737], ["O", 0.0545, 0.8971, 0.7276], ["O", 0.2538, 0.8598, 0.1109], ["O", 0.6979, 0.4947, 0.7109], ["O", 0.2306, 0.5773, 0.0087], ["O", 0.4937, 0.0986, 0.112], ["O", 0.2349, 0.371, 0.4063], ["O", 0.3674, 0.6993, 0.1942], ["B", 0.6437, 0.0023, 0.6801], ["B", 0.4039, 0.1609, 0.3956], ["O", 0.8915, 0.3226, 0.1684], ["O", 0.127, 0.1321, 0.7723], ["O", 0.0841, 0.6493, 0.3016], ["O", 0.933, 0.2689, 0.8098], ["B", 0.4241, 0.6486, 0.1272], ["O", 0.0223, 0.5438, 0.1622], ["O", 0.4558, 0.6866, 0.0314], ["O", 0.8565, 0.0014, 0.2494], ["O", 0.7918, 0.1846, 0.7085], ["O", 0.6418, 0.2635, 0.1952], ["O", 0.0765, 0.7994, 0.0595], ["O", 0.3939, 0.5602, 0.3376], ["O", 0.6935, 0.9134, 0.2934], ["O", 0.7074, 0.2445, 0.5511], ["B", 0.5531, 0.675, 0.5643], ["O", 0.1966, 0.5219, 0.4736], ["B", 0.1203, 0.2711, 0.2328], ["O", 0.2953, 0.8894, 0.2952], ["B", 0.0888, 0.0096, 0.2772], ["B", 0.7507, 0.8524, 0.9524], ["O", 0.0693, 0.2917, 0.9336], ["O", 0.0829, 0.8068, 0.3675], ["B", 0.1251, 0.3221, 0.0326], ["O", 0.5317, 0.6834, 0.8601], ["O", 0.1961, 0.5969, 0.6453], ["O", 0.5358, 0.0032, 0.9477], ["O", 0.5178, 0.5376, 0.9702], ["O", 0.6665, 0.1631, 0.3822], ["Ti", 0.957, 0.7596, 0.9786], ["B", 0.9206, 0.0785, 0.2121], ["B", 0.7184, 0.1682, 0.6207], ["O", 0.6672, 0.0782, 0.6076], ["B", 0.2324, 0.9086, 0.2046], ["O", 0.2991, 0.4134, 0.5849], ["B", 0.6857, 0.3985, 0.7431], ["B", 0.5874, 0.9119, 0.315], ["B", 0.1852, 0.8024, 0.0462], ["O", 0.0399, 0.301, 0.2939], ["O", 0.5447, 0.7717, 0.5467], ["O", 0.1395, 0.7475, 0.7135], ["B", 0.8254, 0.2677, 0.7585], ["B", 0.1587, 0.497, 0.0057], ["O", 0.6861, 0.0608, 0.1933], ["O", 0.0509, 0.5095, 0.9819], ["B", 0.1722, 0.5993, 0.536], ["O", 0.5854, 0.3519, 0.7535], ["Ti", 0.0937, 0.2589, 0.7607], ["O", 0.9025, 0.5819, 0.3003], ["Ti", 0.3829, 0.7875, 0.3037], ["O", 0.929, 0.6321, 0.0226], ["B", 0.9968, 0.5631, 0.0559], ["B", 0.3007, 0.374, 0.6853], ["O", 0.5393, 0.9966, 0.3471], ["O", 0.8823, 0.1483, 0.1438], ["O", 0.9113, 0.4137, 0.3298], ["B", 0.2626, 0.2802, 0.375], ["O", 0.507, 0.5001, 0.6977], ["O", 0.081, 0.9786, 0.3822], ["O", 0.2051, 0.3429, 0.7338]]}, "run_times": ["r²SCAN and HSE06 on the channel's crystal in our DFT code (8 atoms): 46 s on 16 vCPUs (Intel Xeon).", "melt, quench and vibrations of the glass with PET-MAD, 6 runs (130 atoms): 2,050 to 2,421 s each on 4 vCPUs (Intel Xeon).", "r²SCAN relaxation of the glass in our DFT code, 6 runs (130 atoms): 234 to 874 s each on 16 vCPUs (AMD EPYC).", "levels of the glass in our DFT code, once with HSE06 and twice with dielectric-dependent PBE0, 6 runs (130 atoms): 256 to 439 s each on 16 vCPUs (AMD EPYC).", "melt and quench of the insulator on the channel with PET-MAD, 10 runs (258 atoms): 998 to 2,113 s each on 16 vCPUs (AMD EPYC, Intel Xeon).", "r²SCAN relaxation of the stack in our DFT code, 10 runs (258 atoms): 257 to 574 s each on 16 vCPUs (AMD EPYC, Intel Xeon)."]}